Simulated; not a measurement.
{"step": "COOH* → CO2* + H*", "face": "Cu(111)", "about": "Part of a network of reactions for the thermal atomic layer deposition of Cu on itself. The slab was cut from the crystal at rev-vdW-DF2's lattice (a = 3.608 Å), and is 6.2 Å thick, with its lowest 50% of atoms held. In rev-vdW-DF2's tests of this slab with Cl, CO and an adatom, a finer k-mesh than the energies' moved an energy of adsorption by up to 0.02 eV (1.4%), a wider cell (where the site was the same) by 0.03 eV (2.2%), and more held layers by 0.04 eV (3.0%), where the percentages are of those energies' mean size.", "method": "Plane-wave PAW DFT in our DFT code. rev-vdW-DF2 made the structures and vibrations, from starts that learned potentials proposed, and r²SCAN+rVV10, optB88-vdW and RPBE are single points on those structures. optB88-vdW is close kin to rev-vdW-DF2, so their agreement shows little, and RPBE has no dispersion, so it binds large fragments too weakly. A star marks what is adsorbed. Each fragment is alone in its cell on a clean face, where a film that grows is crowded and rough. Energies are electronic, with no zero-point energy unless they say so. The slab is Cu64, with its lowest 32 atoms held, in a cell of 0.90 nm² by 22.5 Å, with a dipole correction. Its k-mesh is 2×2 shifted for structures and 4×4 shifted for energies, which are extrapolated from a Gaussian smearing of 0.2 eV. Each energy had a search for lower electronic states. rev-vdW-DF2's also tested for a magnet, and the other methods have spin only where it found one. Wavenumbers are with the slab held still, so by the reduced mass the stretch of a bond to one of its atoms is too low, by up to about half where that atom is much the lighter. Reactants and products are each at their lowest found, and apart, from runs that aren't among those timed here. Atoms count as bonded within 1.22 times the sum of their covalent radii plus 0.1 Å, and hollows of different stacking aren't told apart.", "search": "The learned potential PET-MAD began 18 scans and 40 guesses with the bonds half made, and refined the lowest, which it also tried at 24 other places. Another learned potential climbed from 32 copies of the lowest tops. DFT tried 4 of the lowest paths, and a lower one may exist. Moves between sites and conformers are taken to be faster than the step. One calculator jumped between all these structures, which is the likely cause of any warning on its trajectory's energy.", "known_errors": ["Against 15 barriers of small molecules on Ru, Rh, Ir and NiAl, derived from measurements (three are those of functionals that match molecular beams, one of them RPBE), the mean absolute error was 0.41 eV (46% of the mean size) in rev-vdW-DF2, 0.50 (55%) in r²SCAN+rVV10, 0.35 (39%) in optB88-vdW and 0.16 (18%) in RPBE. On average rev-vdW-DF2 put the 7 from the gas 0.56 eV (77%) too low, the 5 splittings on the surface 0.29 eV (31%) too low and the 3 recombinations 0.28 eV (22%) too high. In rev-vdW-DF2, 29 differences between them of over 0.2 eV (0.87 on average) were 58% off, and 86% had the right sign. So rev-vdW-DF2 missed our pass mark (0.2 eV and 25%, with differences under 50% off and 85% right in sign). RPBE met it. Trends between faces are barely tested. No measured case had a halogen, a precursor or a large ligand, or was on Mo or a silicide.", "A random 162 steps were searched again on PET-MAD alone, about three times as hard and from another seed. In rev-vdW-DF2 its top was over 0.1 eV lower (about 14% of a typical barrier) in 24, and that much higher in 11. Only 10 of the lower ones were converged saddles that lead to the products, and those were at most 0.5 eV lower.", "As a test of the program alone, VASP made r²SCAN+rVV10 single points on the same structures for 1099 steps of smaller fragments without spin. Its barriers differed from our DFT code's by a mean 0.004 eV (0.6% of their mean size), and by at most 0.03."], "outcome": "The top is a saddle that was converged on DFT's forces, with a negative curvature along its mode. DFT relaxations from its two sides gave the structures before and after it. Those could stop at 0.05 eV/Å, so either may be a shelf and no true minimum.", "top_above_the_reactants_eV": {"rev-vdW-DF2": 1.23, "r²SCAN+rVV10": 1.32, "optB88-vdW": 1.28, "RPBE": 1.3, "range": "0.09 eV, 7% of their mean size (0.09 eV without RPBE)"}, "reaction_energy_eV": {"rev-vdW-DF2": -0.5, "r²SCAN+rVV10": -0.43, "optB88-vdW": -0.52, "RPBE": -0.89, "range": "0.46 eV, 79% of their mean size (0.09 eV without RPBE)", "signs": "agree"}, "rates": {"about": "By transition-state theory, at kT/h over the highest in free energy of the top and the two sides, with no tunnelling, diffusion or count of equivalent paths. Where two fragments meet, a constant is per site, and is to be multiplied by both coverages. The adsorbate's atoms vibrate harmonically on a rigid slab, with imaginary modes and those under 50 cm⁻¹ raised to that, which understates the entropy of what is loosely bound.", "°C": [200, 300, 400], "forward": {"rev-vdW-DF2_zero_point_change_to_the_top_eV": -0.23, "rev-vdW-DF2_prefactor_over_the_top_at_300_°C_per_s": "1.5e+13", "log10_rate_constant_per_s": {"rev-vdW-DF2": [2.5, 4.4, 5.8], "r²SCAN+rVV10": [1.5, 3.6, 5.1], "optB88-vdW": [2.0, 4.0, 5.5], "RPBE": [1.8, 3.8, 5.3], "range": [1.0, 0.8, 0.7], "range_without_RPBE": [1.0, 0.8, 0.7]}}, "backward": {"rev-vdW-DF2_zero_point_change_to_the_top_eV": -0.12, "rev-vdW-DF2_prefactor_over_the_top_at_300_°C_per_s": "3.2e+11", "log10_rate_constant_per_s": {"rev-vdW-DF2": [-5.7, -2.7, -0.5], "r²SCAN+rVV10": [-6.0, -2.9, -0.7], "optB88-vdW": [-6.4, -3.3, -1.0], "RPBE": [-10.6, -6.7, -3.9], "range": [4.9, 4.0, 3.4], "range_without_RPBE": [0.7, 0.6, 0.5]}}}, "in_rev-vdW-DF2": {"apart": {"COOH*": "O to 1 Cu; C to 1 Cu", "H*": "H to 3 Cu", "CO2*": "no bond to the slab"}, "along_the_path": {"before": {"eV_against_the_top_on_the_structures_mesh": -1.2, "parting_O3–H4_Å": 0.98, "bonded": "O to 1 Cu; C to 1 Cu"}, "top": {"eV_against_the_top_on_the_structures_mesh": 0.0, "parting_O3–H4_Å": 1.46, "bonded": "C to 1 Cu"}, "after": {"eV_against_the_top_on_the_structures_mesh": -1.67, "parting_O3–H4_Å": 3.32, "bonded": "H to 3 Cu"}}, "at_the_top": {"bonds_to_the_slab_Å": {"C2–Cu(s)": [2.0]}, "own_bonds_Å": {"O1–C2": 1.24, "C2–O3": 1.27}, "bader_charge_e": -0.54, "bader_charges_e": {"O1": -1.09, "C2": 1.45, "O3": -1.02, "H4": 0.12}, "work_function_eV": {"clean": 5.02, "with_it": 5.59}, "d_band_centre_of_the_bonded_atoms_when_clean_eV": -2.44, "largest_move_of_a_slab_atom_Å": 0.12, "wavenumbers_cm-1": "1432i 54 82 118 192 282 365 582 665 857 1140 1583", "structure_Å": "O1 0.00 0.00 2.19; C2 0.45 1.08 1.79; O3 0.75 2.15 2.42; H4 1.12 3.03 1.32; Cu(s) 1.15 1.37 -0.07"}}, "run_times": ["a search for a fragment's poses with the learned potential PET-MAD (68 atoms): 442 s on 16 vCPUs (AMD EPYC).", "a search for a step's saddles with the learned potential PET-MAD (68 atoms): 703 s on 16 vCPUs (Intel Xeon).", "rev-vdW-DF2 search for a saddle and its ends in our DFT code, with the learned potential PET-MAD choosing the steps, 2 runs (68 atoms): 1,086 to 1,216 s each on 16 vCPUs (Intel Xeon).", "rev-vdW-DF2 relaxation of a slab in our DFT code (64 atoms): 33 s on 16 vCPUs (AMD EPYC).", "rev-vdW-DF2 single point on a slab in our DFT code, with a search for lower electronic states, 3 runs (64 to 68 atoms): 61 to 421 s each on 16 vCPUs (AMD EPYC, Intel Xeon).", "r²SCAN+rVV10 single point on a slab in our DFT code, with a search for lower electronic states, 2 runs (64 to 68 atoms): 156 to 473 s each on 16 vCPUs (AMD EPYC, Intel Xeon).", "optB88-vdW single point on a slab in our DFT code, with a search for lower electronic states, 2 runs (64 to 68 atoms): 51 to 150 s each on 16 vCPUs (AMD EPYC, Intel Xeon).", "RPBE single point on a slab in our DFT code, with a search for lower electronic states, 2 runs (64 to 68 atoms): 42 to 70 s each on 16 vCPUs (AMD EPYC, Intel Xeon).", "searches for saddles and their ends with a learned potential, and not DFT (68 atoms): 7 s on one shared H100.", "rev-vdW-DF2 force constants of an adsorbate by finite differences in our DFT code (68 atoms): 585 s on 16 vCPUs (Intel Xeon)."]}